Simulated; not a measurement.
{"formula": "Hf4AlSnC2", "space_group": "P-6m2", "property": "phonon-limited electrical resistivity", "method": {"name": "Harmonic phonons and their coupling to the electrons by linear response in r²SCAN, without spin–orbit coupling, and then the Boltzmann equation, whose result our own script scales to the converged plasma energy", "program": "dft", "known_error": "In our tests it gave 0.35 to 1.6 times the measured resistivities of 37 compounds, and typically 0.85 times."}, "notes": ["The mesh of phonons stands for a supercell 13 Å wide. The electrons' smearing of 0.4 eV, with which the phonons were calculated, can hide a weak charge-density wave. For the sums over the Fermi surface, the phonons and their coupling were interpolated onto a much denser mesh.", "The resistivity that is given without an axis is the inverse of the conductivity's mean over directions, the mean free path is a mean too, and the plasma energy a root mean square.", "The wire is a square one along the best of three directions at right angles, whose walls scatter every electron diffusely. Wires in other directions may differ: in our two tests on cubic metals, they gave up to 7% more in NiAl, and about twice as much in ReO₃.", "In our tests on 20 superconductors, λ in r²SCAN was typically 1.5 times the value inferred from experiment."], "caution": "Some of these results are doubtful; see the notes after them.", "values": {"resistivity_300K_microohm_cm": 17, "resistivity_by_axis_300K_microohm_cm": {"a": 14, "c": 29}, "resistivity_rise_300K_percent_per_K": 0.39, "resistivity_77K_microohm_cm": 2.5, "resistivity_of_8nm_wire_along_best_of_three_axes_300K_microohm_cm": 27, "current_weighted_mean_free_path_300K_nm": 11, "drude_lifetime_300K_fs": 16, "electronic_thermal_conductivity_by_wiedemann_franz_300K_W_per_m_K": 42, "plasma_energy_eV": 4.3, "plasma_energy_by_axis_eV": {"a": 4.7, "c": 3.2}, "root_mean_square_fermi_speed_1e6_m_per_s": 0.65, "states_of_both_spins_at_fermi_level_per_eV_per_atom": 0.27, "electron_phonon_coupling_lambda": 0.28, "transport_electron_phonon_coupling": 0.29, "phonon_energy_below_which_half_of_the_transport_coupling_lies_meV": 18, "phonon_energy_below_which_half_of_the_resistivity_at_77K_lies_meV": 15}, "structure": {"cell": {"a": 3.299, "c": 14.359}, "sites": [["Hf", "2g", 0, 0, 0.3329], ["Hf", "2h", "1/3", "2/3", 0.1608], ["Al", "1a", 0, 0, 0], ["Sn", "1d", "1/3", "2/3", 0.5], ["C", "2i", "2/3", "1/3", 0.2478]], "relaxed_in": "r²SCAN", "starting_structure": "a calculated one from the Open Quantum Materials Database"}, "ground_state": {"method": "r²SCAN", "program": "dft", "energy_above_hull_meV_per_atom": 25, "magnetic_order": "none"}, "notes_on_the_results": {"notes": ["The density of states is averaged over much less than 0.1 eV, and a mean over that range differs from it.", "In μΩ cm, the resistivity is 1207 times the transport coupling, λ_tr, over the square of the plasma energy in eV, times 0.91 for how fully 300 K excites the phonons, and times 0.97 for the rest: the current favours the states that scatter least, and the bands change within kT of the Fermi level. The rise with temperature and the value at 77 K are by Ziman's formula, which at 77 K lay 10 to 80% above the full Boltzmann equation in our tests.", "The mean free path isn't scaled to the converged plasma energy, and its convergence with the mesh for the Fermi surface wasn't checked. With an eighth of the points on the mesh for the Fermi surface, the resistivity comes out within 1%, and the wire's differs by under 1%. The full mesh's density of states is within 3% of the converged one. The phonons' own mesh wasn't refined. At q = (0, 0, 0.5) and q = (0.5, 0, 0.5) in the reciprocal axes of the cell that is given, where a distortion would double the primitive cell, the phonons are merely interpolated, so an instability there could be missed."]}, "run_times": {"this_property": ["r²SCAN single point, 2 runs (8 atoms): 8 s (98 k-points) and 32 s (900 k-points) on 4 vCPUs (Intel Xeon).", "r²SCAN relaxation (8 atoms, 363 k-points, 3 steps): 21 s on 4 vCPUs (Intel Xeon).", "r²SCAN DFPT electron–phonon coupling with its ground state, Boltzmann resistivity and Eliashberg equations (8 atoms, 432 k-points, 16-point q-mesh, 8,192-point fine k- and q-mesh): 19 min on 60 vCPUs (Intel Xeon).", "Together these used 19 vCPU-hours."]}}